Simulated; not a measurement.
{"formula": "Cd4TeSe3", "space_group": "P-43m", "property": "barrier to an ion's migration", "of": {"ion": "Cd", "charge": 2, "mechanism": "interstitial", "path": "the easiest"}, "method": {"name": "HSE06 in a supercell, on paths from nudged elastic bands in the learned potential PET-MAD", "program": "The DFT code, with UPET 0.3.1 and ASE 3.30 for the paths", "known_error": "In our tests on 21 barriers of charged defects in insulators, nearly all of them vacancies, HSE06 missed the measured one by 0.16 eV on average and was too low in 17, where r²SCAN missed by 0.13 eV."}, "notes": ["The barrier is the least energy, above the lowest form of one isolated interstitial, at which the hops that were found join into an endless path. The energy to make the interstitial, its binding to other defects, and zero-point motion are left out.", "The potential's own values, the hops' lengths and the size corrections come from structures that the learned potential PET-MAD relaxed and DFT didn't. The potential was trained on r²SCAN, and has no notion of charge.", "Each energy has its own size correction, for the strain between the defect and its periodic copies, which the potential finds in a cell of 256 atoms.", "HSE06 samples the supercell's whole zone with a mesh of 4 k-points.", "Fixed settings of the search for hops, unless a run says otherwise: BFGS relaxes the defect's forms to 0.015 eV/Å or for 150 steps, whichever comes first. A band starts with 5 to 9 images between its ends, and has springs of 1 eV/Å² and the improved tangent. FIRE moves it to 0.3 eV/Å or for 25 steps, and then, with its top image climbing and looser limits for the others, to 0.04 eV/Å or for 80 steps. A band that passes a resting place is split there. A top image that hasn't settled is then moved on its own, by BFGS. A hop is given up if its ends relax to other places, if over 0.12 eV/Å is left on its top image, or if an atom jumps over 2.2 Å between images. In a larger cell BFGS relaxes each form and saddle to 0.01 eV/Å or for 110 steps, with a saddle kept from moving along its band. Any band still running 120 minutes into the search is stopped, and so is any relaxation at 180 minutes.", "Fixed settings of DFT's correction of a hop: it takes up to 10 quasi-Newton steps, which start from the potential's force constants and move no atom over 0.2 Å. They end once the next is predicted to change the energy by under 0.02 eV, or 0.06 after the last that is allowed, and that change is added. A saddle whose first forces reach 0.15 eV/Å (rms) is also tested by a step off it, if any step is left. HSE06 takes its own such steps after the semilocal functional's, from that one's geometry and force constants wherever it has settled the cell.", "The values leave out spin–orbit coupling.", "The remaining notes are on the crystal's structure and ground state.", "Without spin–orbit coupling, a narrow gap in r²SCAN+rVV10 of a compound of Sb, Te, Hg or Tl can be too wide as well as too narrow.", "With spin–orbit coupling a gap in r²SCAN+rVV10 is usually too narrow, so it needn't be nearer the real one than the gap without."], "caution": "Some of these results are doubtful; see the notes after them.", "values": {"barrier_eV": 0.42, "path_crosses_the_crystal": "in all three directions", "hops_calculated_in_DFT": [{"between": "form B and form B", "atoms_move_by_Å": [2.72, 2.71], "saddle_above_the_lowest_form_eV": 0.42}, {"between": "form A and form B", "length_Å": 2.68, "direction": "along ⟨111⟩", "saddle_above_the_lowest_form_eV": 0.44}], "energy_above_the_lowest_form_eV": {"form A": 0.0, "form B": 0.26}, "neighbours_of_the_ion_that_moves_farthest": {"at_the_limiting_saddle": "2 Se at 2.54 to 2.67 Å and 2 Te at 2.91 to 3.37 Å", "nearest_other_atom_there": "Cd at 3.09 Å", "nearest_Se_there_had_they_not_moved": "2.33 to 2.58 Å"}, "size_correction_in_the_barrier_eV": 0.0, "by_the_learned_potential_alone": {"barrier_eV": 0.36, "energies_along_the_limiting_hop_without_size_correction_eV": [0.24, 0.34, 0.36, 0.36, 0.36, 0.34, 0.24], "limiting_hop_bows_by_Å": 0.3}}, "structure": {"cell": {"a": 6.206}, "sites": [["Cd", "4e", 0.2589, 0.2589, 0.2589], ["Te", "1a", 0, 0, 0], ["Se", "3c", 0, 0.5, 0.5]], "relaxed_in": "r²SCAN+rVV10", "starting_structure": "an ordered model of a disordered alloy, made by putting other elements into a structure from the Materials Project or the Crystallography Open Database and relaxing it with the learned potential PET-OMat"}, "ground_state": {"method": "r²SCAN+rVV10", "program": "dft", "energy_above_hull_meV_per_atom": 11, "magnetic_order": "none"}, "notes_on_the_results": {"notes": ["The supercell has 64 atoms and repeats every 12.4 Å, with the crystal's lattice held. The interstitial is made by adding Cd²⁺, against a uniform background charge, so no polaron goes with it. The lattice is r²SCAN+rVV10's, and HSE06's own could give another barrier. Nothing is added to HSE06 for the dispersion forces that the ground state's method has. The potential has no notion of charge, so its own energies may be those of another charge.", "As the potential relaxes it, without DFT, the interstitial can rest in several forms. Form A is at (0.25, 0.25, 0.75), with 3 Se at 2.68 Å and 1 Te at 2.80 Å. Form B, which is 0.27 eV higher, is at (0.00, 0.00, 0.50), with 4 Se at 3.01 Å and 2 Te at 3.08 Å. Form C, which is 0.84 eV higher, is at (0.50, 0.50, 0.50), with 6 Se at 2.98 to 3.21 Å and 4 Cd at 2.89 Å.", "For the lowest interstitial and the other form, DFT's energy is that of a structure which the potential relaxed and DFT didn't, since DFT's forces on it were already small.", "For comparison, r²SCAN+rVV10 by the DFT code puts the limiting saddle 0.38 eV above the same form of the interstitial, with the same correction for the cell's size, where HSE06 has 0.42. The semilocal functional's forces were already small for the interstitial and the saddle, which it left as the potential had relaxed them.", "On the interstitial as the potential had relaxed it, HSE06 found forces of 0.05 eV/Å (rms), so small that the gain from relaxing was only estimated. On the saddle as the potential had relaxed it, HSE06 found forces of 0.06 eV/Å (rms), and took 1 step, which moved atoms by up to 0.07 Å.", "In the supercell the potential has 0.36 eV for the saddle that limits its own easiest path, and on the same structures, with no atom moved, a second potential, PET-OMat, has 0.34 eV.", "The search follows a limited number of forms and hops, and can miss a lower path. Of 4 candidate hops, 2 were followed to a saddle."]}, "run_times": {"this_property": ["HSE06 single point (8 atoms, 32 k-points): 11 s on 16 vCPUs (AMD EPYC).", "HSE06 single point, 6 runs (65 atoms, 4 k-points, charged cell): 87 s to 4.9 min each on 32 vCPUs, summing to 15 min.", "r²SCAN+rVV10 single point (8 atoms, 32 k-points): 6 s on 4 vCPUs (Intel Xeon).", "r²SCAN+rVV10 single point, 4 runs (65 atoms, 4 k-points, charged cell): 20 to 31 s each on 16 vCPUs (AMD EPYC), summing to 1.7 min.", "The learned potential PET-MAD, relaxations and nudged elastic bands for an interstitial's hops (65 atoms, at least 2 paths, minima and saddles relaxed again with 257 atoms): 67 s on 16 vCPUs (Intel Xeon).", "The learned potential PET-MAD, finite-difference Hessian to precondition DFT's steps, 4 runs (65 atoms): 48 to 56 s each on 4 vCPUs (AMD EPYC), summing to 3.5 min.", "Together these used 8.8 vCPU-hours."]}}